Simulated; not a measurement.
{"property": "XPS core-level shifts at a defect", "host": "bixbyite Y₂O₃", "formula": "Y2O3", "space_group": "Ia-3", "defect": "a vacancy of Y", "symbol": "v_Y(-3)", "charge": -3, "series": ["Core-level shifts of the host's atoms around native defects in bixbyite Y₂O₃"], "method": "Every value is calculated by DFT, and not measured, in the plane-wave PAW program VASP 6.6.1. The cell has 160 sites, on a lattice from r²SCAN in our DFT code, with one mean-value k-point, a cutoff of 410 eV and the PAW files O and Y_sv. The start is the lowest state of this charge in an earlier search of many sites, shapes and spins, in r²SCAN and HSE06. Its relaxation is in the meta-GGA r²SCAN, as a closed shell. That state's bonds, charges and core levels are used to choose at most three atoms, within 5.5 Å of the defect. On that structure, r²SCAN, the screened hybrid HSE06 and the GGA PBEsol give each one's binding energy as the difference of two total energies (ΔSCF), without and with a whole core hole. Its electron leaves the cell, the valence electrons relax, and the atoms and the other core electrons are held. The hole has no spin, and there is no spin–orbit coupling. Such an energy holds a constant of the PAW file, so only its shift is given, from a reference in the same supercell. Our own code aligns each cell with the perfect one by its far atoms' core levels, and takes out the potential of a charged defect's images, as Kumagai and Oba's point charges (Phys. Rev. B 89, 195205) in the crystal's calculated static permittivity. Bader charges are from critic2, with the smooth valence density summed in the whole density's basins, so they can differ from all-electron ones. The warm-ups start from neutral atoms' density, which in a charged cell draws a harmless warning from VASP's mixer (BRMIX).", "definitions": "A positive shift is to a higher binding energy. It's that between two peaks of one sample, with one Fermi level, in the limit of few defects. A defect that moves the Fermi level also moves all the peaks together, which isn't counted. A charged defect's own potential is counted, with no screening by free carriers or by a nearby defect of the other sign. The initial-state part is from the Kohn–Sham core level in the ground state, and the screening part is the rest, which is negative where the electrons screen the hole better than at the reference. The final state is the one that an SCF with a closed shell reached, and there are no satellites, widths or intensities. Few atoms lie beside a dilute defect, so a shift doesn't show that its peak could be seen. A small v is a vacancy.", "lab_check": "This method missed its lab check, whose mark was a mean miss of 25%. On 36 shifts of a host's atom with one or two known bonds changed, r²SCAN's mean miss was 0.63 eV, or 56% of the measured shifts' mean size (59% in HSE06 and 52% in PBEsol). Of the 34 that were measured at 0.3 eV or more, it gave 33 the right sign and 1 almost no shift, but it gave the smaller shift of Si–H in silicon the wrong sign. All are lines of O, C, Si, Ge or As, so no metal's line was checked, and none was measured at a lone defect in a bulk crystal. They are of the same bond at a surface, at an interface or in a film, where its strain, screening and charge differ. Our shift was too large in 13 of the 14 where our defect was charged (mostly O–H), and too small in 15 of the 22 where it was neutral. On 6 shifts between two forms of a guest, mostly in heavily doped or implanted samples, r²SCAN's mean miss was 2.55 eV (89%), with every sign right. Most of that miss is from two shifts in SiO₂ between forms of opposite charge, which it made about 2.5 times too large.", "known_error": "In our tests in r²SCAN, a cell about twice as large moved 35 shifts at 16 charged defects by a mean 0.02 eV (1.5% of their mean size) and at most 0.08, and 12 shifts at 6 neutral ones by a mean 0.04 eV (6%) and at most 0.15, at a deep defect in silicon. A cutoff of 600 eV with harder PAW files for the light elements moved 20 shifts by a mean 0.01 eV (0.7%). Like atoms' core levels in the perfect cells differ by up to 0.04 eV, and mostly by under 0.01, so a shift of under 0.1 eV means little. Searching 61 defects again, with three times the random moves, found a lower state at 7 of their 183 stable charges (4%).", "lines": [{"line": "O 1s", "atom": "O1", "which": "the O whose bonds the defect changes most, or one of several such, which is on or near a site of its own, 2.6 Å from the nearest part of the defect", "neighbours_in_r²SCAN": "3 Y at 2.13 to 2.24 Å", "Bader_charge_in_r²SCAN_e": -1.42, "against": "the line of O in the perfect crystal", "shift_eV": {"r²SCAN": -1.47, "HSE06": -1.53, "PBEsol": -1.43}, "agreement_between_methods": "The three methods agree on the sign. They span 0.10 eV, or 7% of their mean size.", "parts_in_r²SCAN_eV": {"initial_state": -1.46, "screening": -0.01}, "alignment_and_images_included_in_r²SCAN_eV": -0.76, "reference_sites_in_r²SCAN": [{"neighbours": "4 Y at 2.25 to 2.33 Å", "Bader_charge_e": -1.47}]}, {"line": "Y 3d", "atom": "Y8", "which": "of the Y at and around the defect, the one with the largest initial-state shift, which is on or near a site of its own, 3.5 Å from the nearest part of the defect", "neighbours_in_r²SCAN": "6 O at 2.14 to 2.42 Å", "Bader_charge_in_r²SCAN_e": 2.19, "against": "the line of Y on the same kind of site in the perfect crystal", "shift_eV": {"r²SCAN": -1.03, "HSE06": -1.06, "PBEsol": -1.0}, "shift_from_the_mean_line_of_all_its_sites_eV": {"r²SCAN": -1.06, "HSE06": -1.09, "PBEsol": -1.02}, "agreement_between_methods": "The three methods agree on the sign. They span 0.06 eV, or 6% of their mean size.", "parts_in_r²SCAN_eV": {"initial_state": -1.02, "screening": -0.01}, "alignment_and_images_included_in_r²SCAN_eV": -0.75, "reference_sites_in_r²SCAN": [{"share": 0.25, "neighbours": "6 O at 2.28 Å", "Bader_charge_e": 2.21, "shift_from_the_mean_eV": 0.08}, {"is_this_atom's": true, "share": 0.75, "neighbours": "6 O at 2.25 to 2.33 Å", "Bader_charge_e": 2.2, "shift_from_the_mean_eV": -0.03}]}], "structure_in_r²SCAN": {"shape": "A 6-fold site of Y is empty. The empty site of Y is of kind 1 of 2, which has 6 O at 2.28 Å in the perfect crystal.", "largest_force_eV_per_Å": 0.03, "triplet_above_the_closed_shell_at_this_structure_and_k_point_eV": 4.77, "nearest_and_most_shifted_atoms": {"columns": "atom, x, y and z (Å from the defect's middle), Bader charge (e), and initial-state shift (eV; O 1s and Y 3d) from its own site in the perfect crystal, or for one of the defect's own atoms from its reference", "rows": ["O1 -1.724 1.539 1.273 -1.42 -1.46", "O2 -1.273 -1.724 1.539 -1.42 -1.46", "O3 1.273 1.724 -1.539 -1.42 -1.46", "O4 1.724 -1.539 -1.273 -1.42 -1.46", "O5 1.539 1.273 1.724 -1.42 -1.46", "O6 -1.539 -1.273 -1.724 -1.42 -1.46", "Y7 -2.286 -0.036 2.608 +2.19 -1.02", "Y8 -0.036 2.608 2.286 +2.19 -1.02", "Y9 2.286 0.036 -2.608 +2.19 -1.02", "Y10 2.608 2.286 0.036 +2.19 -1.02", "Y11 -2.608 -2.286 -0.036 +2.19 -1.02", "Y12 0.036 -2.608 -2.286 +2.19 -1.02", "Y13 2.990 0.018 2.649 +2.18 -0.86", "Y14 -0.017 -2.649 2.989 +2.18 -0.86", "Y15 0.018 2.649 -2.989 +2.18 -0.86", "Y16 2.649 -2.990 -0.018 +2.18 -0.86"]}, "primitive_cell_Å": ["5.3045 5.3045 5.3045", "5.3045 -5.3045 -5.3045", "-5.3045 5.3045 -5.3045"], "supercell_matrix": [[-1, 1, 0], [0, -1, 1], [1, 2, 1]], "nearest_image_Å": 15}, "run_times": ["r²SCAN relaxation in VASP, with core levels and a triplet's single point (159 atoms): 1,239 s on 16 vCPUs (AMD EPYC).", "r²SCAN relaxation of the perfect cell in VASP, with core levels and Bader charges (160 atoms): 566 s on 16 vCPUs (AMD EPYC).", "r²SCAN single point in VASP, and its Bader charges in critic2, 2 runs (159 to 160 atoms): 602 to 779 s each on 16 vCPUs (AMD EPYC).", "r²SCAN single points without a core hole and with each, in VASP, from a semilocal warm-up, 3 runs (159 to 160 atoms): 897 to 3,636 s each on 16 vCPUs (AMD EPYC, Intel Xeon).", "HSE06 single point without a core hole, in VASP, from a semilocal warm-up, 2 runs (159 to 160 atoms): 2,003 to 3,844 s each on 16 vCPUs (AMD EPYC, Intel Xeon).", "HSE06 single point with a core hole, in VASP, from a semilocal warm-up, 5 runs (159 to 160 atoms): 2,992 to 4,683 s each on 16 vCPUs (AMD EPYC, Intel Xeon).", "PBEsol single points without a core hole and with each, in VASP, from a semilocal warm-up, 3 runs (159 to 160 atoms): 494 to 1,552 s each on 16 vCPUs (AMD EPYC).", "PBEsol single point without a core hole, in VASP, from a semilocal warm-up (160 atoms): 256 s on 16 vCPUs (AMD EPYC)."]}